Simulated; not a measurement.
{"formula": "CoIr2Zn", "space_group": "R3m", "property": "Bader charges", "method": {"name": "r²SCAN, with Bader's analysis of the density", "program": "our DFT code", "known_error": "In our tests on over 100 crystals, our DFT code's and VASP's mean charges of an element differed by 0.01 e in the median, and by about 0.3 e at most, in perchlorates, where our DFT code's match a calculation with all the electrons."}, "notes": ["A Bader charge is not an oxidation state: in a salt it's usually smaller, and in an alloy it also counts how the atoms share the space.", "Our own script averages the atoms' charges, and gives any maximum of the density on a bond between two like atoms of a non-metal or metalloid to those atoms.", "Electrons between the atoms, as in an electride, count as an atom's unless the density has a maximum there.", "The values leave out spin–orbit coupling.", "The remaining notes are on the crystal's structure and ground state.", "r²SCAN puts the magnetic metals Cr, Fe and Co too low in energy beside many of their compounds, so one that has been made can seem unstable, most of all where that element is among its competing phases.", "r²SCAN can give a metal moments that are too large, or that the real one lacks, and can choose the wrong order."], "structure": {"cell": {"a": 2.709, "c": 25.184}, "sites": [["Co", "3a", 0, 0, 0], ["Ir", "3a", 0, 0, 0.4146], ["Ir", "3a", 0, 0, 0.5852], ["Zn", "3a", 0, 0, 0.1667]], "relaxed_in": "r²SCAN", "starting_structure": "a calculated one from the Alexandria database"}, "values": {"mean_charges_e": {"Co": 0.47, "Ir": -0.47, "Zn": 0.46}, "mean_basin_volumes_Å3": {"Co": 10.2, "Ir": 16.2, "Zn": 10.8}}, "ground_state": {"method": "r²SCAN", "program": "our DFT code", "energy_above_hull_meV_per_atom": 36, "magnetic_order": "ferromagnetic"}, "run_times": {"this_property": ["Our DFT code, r²SCAN single point with Bader charges (4 atoms, 4,563 k-points, spin-polarised): 47 s on 16 vCPUs (AMD EPYC)."]}}